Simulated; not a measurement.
{"formula": "Mg6ZnCrO8", "space_group": "P4/mmm", "property": "magnetic ground state among collinear orders", "method": {"name": "r²SCAN+U (U = 1 eV on Cr)", "program": "dft", "known_error": "On oxides and halides with a U in our tests, it told rightly whether a magnet has a net moment or is an antiferromagnet in 158 of 184, missed measured ordered moments by 0.3 μB on average, and gave an order to 10 of 11 that really have none. Its competing phases and elements may have used any of our builds. Put on one zero, their energies agreed within 0.13 meV per atom in nine of ten, but about one magnetic run in fifty ended in another state."}, "notes": ["The moments are spins alone, and a site's is that within a sphere whose radius is about 0.4 of its atom's shortest bond.", "The polarisation is averaged over about 0.1 eV.", "Moments that are too large can reverse the polarisation's sign, as they do in iron."], "caution": "Some of these results are doubtful; see the notes after them.", "values": {"magnetic_order": "ferromagnetic", "kind_of_order_is_decided_in_this_method": false, "net_moment_μB_per_formula_unit": 3.98, "magnetisation_T": 0.3, "site_moments_μB": {"Cr": 3.22}, "spin_polarisation_at_fermi_level_percent": 87, "list_of_orders": [{"order": "parallel spins", "energy_meV_per_magnetic_atom": 0}, {"order": "spins opposed in none of the Cr–Cr pairs at 4.27 Å and all at 8.38 Å", "energy_meV_per_magnetic_atom": 0.1}, {"order": "spins opposed in 1/4 of the Cr–Cr pairs at 4.27 Å and none at 8.38 Å", "energy_meV_per_magnetic_atom": 32}, {"order": "spins opposed in half of the Cr–Cr pairs at 4.27 Å and none at 8.38 Å", "energy_meV_per_magnetic_atom": 89}, {"order": "spins opposed in all of the Cr–Cr pairs at 4.27 Å and none at 8.38 Å", "energy_meV_per_magnetic_atom": 107}]}, "structure": {"cell": {"a": 4.263, "c": 8.395}, "sites": [["Mg", "1a", 0, 0, 0], ["Mg", "1c", 0.5, 0.5, 0], ["Mg", "4i", 0, 0.5, 0.2505], ["Zn", "1b", 0, 0, 0.5], ["Cr", "1d", 0.5, 0.5, 0.5], ["O", "2e", 0, 0.5, 0.5], ["O", "2f", 0, 0.5, 0], ["O", "2g", 0, 0, 0.247], ["O", "2h", 0.5, 0.5, 0.248]], "relaxed_in": "r²SCAN+U (U = 1 eV on Cr)", "starting_structure": "a calculated one from the Materials Project"}, "ground_state": {"method": "r²SCAN+U", "program": "dft", "energy_above_hull_meV_per_atom": 111}, "notes_on_the_results": {"notes": ["By their coarse meshes of k-points, the list's energies can be several meV off.", "The magnetic order is undecided, since the lowest states are too close to rank with confidence. One of them has opposed spins and no net moment, and the values are for another. The pairs that O bridges at over 140° are Cr–O–Cr at 4.26 Å (180°).", "This is the lowest state found from seven collinear starts. The list's distances and energies, per Cr, are from rougher runs with fewer k-points, on the structure relaxed from parallel spins. With the two compared states relaxed and with the full k-points, the best other state lies 0.4 meV per Cr higher. The list leaves out further states, from +89 up.", "The Cr ions lie on a symmetry axis and, by a rough count from the net moment, may have their d level partly filled, and no run started from a Jahn–Teller distortion that alternates from ion to ion. So r²SCAN+U could have missed a gap that needs such a distortion, or an order of the orbitals or charges.", "The electrons with a U may settle in several states, and this is the lowest that a search found in this cell.", "The ground state's Fermi level lies about 1.6 eV above a gap of about 0.6 eV, with 1 electron between them for every 16 atoms. It isn't a half-metal: the minority spin has a gap of 3.79 eV, but the Fermi level lies 0.23 eV above it.", "The crystal comes out as a metal with its U, which suits insulators: a U favours moments, and an order of charges or orbitals that would open a gap can be missed."]}}